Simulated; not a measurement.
{"formula": "Sc4SiSe3", "space_group": "P2/c", "property": "relaxed structure and formation energy", "method": {"name": "r²SCAN", "program": "dft", "known_error": "On compounds other than oxides and halides in our tests, it missed measured formation enthalpies by 0.06 eV per atom and volumes by 1.6% on average. Its competing phases and elements may have used any of our builds. Put on one zero, their energies agreed within 0.13 meV per atom in nine of ten, but about one magnetic run in fifty ended in another state."}, "notes": ["A learned potential took the relaxation's first steps, and DFT finished it. No distortion of lower symmetry was looked for, except any that an order of spins or orbitals brings, so the crystal may be unstable against one.", "The hull is built from a list of measured and predicted phases of these elements, in the same method. Most of those were relaxed by a learned potential and then loosely by DFT, which in a few left the potential's cell as it was.", "In our tests the cohesive energies of 22 transition metals missed by 0.4 eV per atom on average, and a compound carries its elements' errors in proportion.", "The states at the Fermi level are averaged over about 0.1 eV.", "A label such as Sc1 counts that element's sites, in the structure's order.", "The formation energy is relative to hcp Sc (ferromagnetic in r²SCAN, unlike the real metal; the moments lower that metal by about 40 meV per Sc atom), diamond Si and trigonal Se."], "structure": {"cell": {"a": 6.739, "b": 7.744, "c": 6.672, "beta": 109.33}, "sites": [["Sc", "4g", 0.2356, 0.1183, 0.0018], ["Sc", "4g", 0.239, 0.3598, 0.4861], ["Si", "2e", 0, 0.1218, 0.25], ["Se", "2e", 0, 0.6213, 0.25], ["Se", "2f", 0.5, 0.3799, 0.25], ["Se", "2f", 0.5, 0.8732, 0.25]], "relaxed_in": "r²SCAN", "before_relaxation": {"source": "a guess, made by putting other elements into another crystal's structure, and relaxing or resizing it with learned potentials", "space_group": "P2/c", "cell": {"a": 6.74, "b": 7.764, "c": 6.683, "beta": 109.49}, "sites": [["Sc", "4g", 0.236, 0.1169, 0.003], ["Sc", "4g", 0.2377, 0.363, 0.4855], ["Si", "2e", 0, 0.1244, 0.25], ["Se", "2e", 0, 0.6241, 0.25], ["Se", "2f", 0.5, 0.3796, 0.25], ["Se", "2f", 0.5, 0.8714, 0.25]]}}, "values": {"formation_energy_eV_per_atom": -1.625, "energy_above_hull_meV_per_atom": 0, "cohesive_energy_eV_per_atom": 5.17, "band_gap_eV": 0.0, "states_at_fermi_level_per_eV_per_atom": 0.39, "unenhanced_sommerfeld_coefficient_mJ_per_K2_per_mol_of_atoms": 0.92, "density_g_per_cm3": 4.5, "volume_Å3_per_atom": 20.53, "magnetic_order": "none", "dimensions_of_bonding": 3, "is_polar": false, "nearest_neighbours_Å": {"Sc–Si": 2.61, "Sc–Se": 2.72}, "neighbours": {"Sc1": "2 Si at 2.65 Å and 4 Se at 2.75 to 2.84 Å", "Sc2": "1 Si at 2.61 Å, 5 Se at 2.72 to 2.86 Å and 4 Sc (1 at 3.69, 1 at 3.70 and 2 at 3.73 Å)", "Si": "6 Sc (2 at 2.61 and 4 at 2.65 Å) [octahedron]", "Se1": "6 Sc (2 at 2.74, 2 at 2.76 and 2 at 2.77 Å)", "Se2": "6 Sc (2 at 2.73, 2 at 2.84 and 2 at 2.86 Å)", "Se3": "6 Sc (2 at 2.72, 2 at 2.75 and 2 at 2.83 Å)"}, "shortest_distances_of_other_pairs_Å": {"Sc–Sc": 3.66, "Si–Si": 3.83}, "lowest_mixture_of_other_formulas": [{"formula": "Sc3SiSe2", "space_group": "C2/c", "share_of_atoms": 0.5, "formation_energy_eV_per_atom": -1.545, "structure_is_from": "Alexandria"}, {"formula": "Sc6SiSe5", "space_group": "C2/m", "share_of_atoms": 0.5, "formation_energy_eV_per_atom": -1.703, "structure_is_from": "Alexandria"}], "energy_above_that_mixture_meV_per_atom": -1}, "notes_on_the_results": {"notes": ["Through its 4 Se, Sc1 shares edges with 5 Sc, and corners with 10 Sc (Sc–Se–Sc 84 to 178°). Through its 5 Se, Sc2 shares edges with 8 Sc, and corners with 9 Sc (Sc–Se–Sc 84 to 178°). That count leaves out Si.", "An estimate puts this formula's other structure higher. It rests on a stored DFT result in the DFT code's r²SCAN+rVV10, shifted by a fit to the scale of the DFT code's r²SCAN. Only the shift depends on a structure that a learned potential relaxed. The nearest is in space group I4/mmm, and is estimated to lie about 5 meV per atom higher.", "The relaxed crystal is itself among the listed phases, one built by analogy with a form of Sc₄SiTe₃.", "No lower state came from starting with parallel spins."]}, "run_times": {"relaxation_and_ground_state": ["The learned potential PET-MAD, first guess at the structure, which DFT may not use (16 atoms): 10 s on 4 vCPUs (Intel Xeon).", "r²SCAN single point (16 atoms, 36 k-points, spin-polarised): 26 s on 4 vCPUs (AMD EPYC).", "r²SCAN single point, 4 runs (16 atoms): from 9 s (120 k-points, light settings) to 23 s (120 k-points, spin-polarised, light settings) on 16 vCPUs (AMD EPYC), summing to 66 s.", "r²SCAN relaxation (16 atoms, 120 k-points, 5 steps): 22 s on 16 vCPUs (AMD EPYC).", "r²SCAN single point with band energies (16 atoms, 144 k-points, bands at 224 k-points): 29 s on 16 vCPUs (AMD EPYC).", "Together these used 34 vCPU-minutes."]}}